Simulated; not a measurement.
{"formula": "Ag2SbAsSe4", "space_group": "Imma", "property": "optical response and colour of a metal", "method": {"name": "r²SCAN", "program": "dft", "known_error": "In our tests on 21 metals, its reflectance near 633 nm missed the measured one by 4 percentage points in the median, but by 19 to 28 in copper, TiN and AuAl₂, and in an earlier test by 38 in VN."}, "notes": ["The spectrum is that of independent particles, without local fields or spin–orbit coupling. The free electrons' damping isn't calculated, but taken as 0.1 eV. The transitions between bands are smeared by 0.1 eV, and their lifetimes, which would smooth peaks and dips, are left out.", "A reflectance is a flat surface's at normal incidence, and the colour is that of its mirror reflection in daylight. They and ε are means over polarisations. The film is free-standing and has that mean ε, and the sunlight is AM1.5G. The sphere is far smaller than the wavelength, and a value for a range is a mean over photon energy.", "r²SCAN puts the filled d bands of Ag too high, so any transitions from them begin too low, in a true metal by some tenths of an eV.", "The remaining notes are on the crystal's structure and ground state.", "r²SCAN puts Cu's and Ag's filled d levels too high, so such a compound's gap is typically 0.6 to 1.1 eV too narrow, and can close."], "caution": "Some of these results are doubtful; see the notes after them.", "structure": {"cell": {"a": 7.935, "b": 8.087, "c": 11.296}, "sites": [["Ag", "4a", 0, 0, 0], ["Ag", "4c", 0.25, 0.25, 0.25], ["Sb", "4b", 0, 0, 0.5], ["As", "4d", 0.25, 0.25, 0.75], ["Se", "8h", 0, 0.0113, 0.7529], ["Se", "8i", 0.2449, 0.25, 0.9953]], "relaxed_in": "r²SCAN", "starting_structure": "a calculated one from the Alexandria database"}, "values": {"unscreened_plasma_energy_of_free_electrons_eV": null, "polarisation_of_plasmon_and_onset": "none, as they are those of the mean ε", "lowest_plasmon_eV": null, "interband_onset_eV": null, "reflectance_percent": {"450 nm": 67, "550 nm": 62, "633 nm": 63, "650 nm": 62}, "permittivity_at_633_nm": {"ε1": 26, "ε2": 46}, "interband_ε2": {"0.5 eV": 0.61, "0.75 eV": 0.61, "1 eV": 14, "1.25 eV": 19, "1.5 eV": 17, "2 eV": 46, "3 eV": 28, "5 eV": 3.0}, "colour_CIELAB": {"L*": 83, "a*": 2, "b*": -4, "C*": 4}, "sunlight_absorbed_by_an_opaque_piece_percent": 41, "daylight_through_a_10_nm_film_percent": 8, "width_of_hyperbolic_range_eV": 0.0, "absorption_of_a_small_sphere_in_water_um2_per_um3": {"400 to 700 nm": 6.1, "700 to 1350 nm": 1.4}, "mean_interband_ε2_from_800_to_2500_nm": 10}, "ground_state": {"method": "r²SCAN", "program": "dft", "energy_above_hull_meV_per_atom": 61, "magnetic_order": "none"}, "notes_on_the_results": {"notes": ["In this method it is a semimetal, whose few free carriers depend on how the Fermi level is smeared. Their plasma energy comes out about 1.1 eV (0.9 along a, 1.0 along b and 1.3 along c), which is too rough to count as a value, and the plasmon gets none either.", "Up to 8 eV, the mean ε₂ of the transitions between bands has a local peak of 46 at 2.0 eV. It is already over 1 at 0.3 eV, the lowest energy that is looked at, so no onset is given. But it falls under 1 higher up. Counting only energies below 5 eV, it stays there longest from 0.44 eV, and that stretch ends at 0.78 eV.", "At 633 nm, depending on the polarisation, it reflects 64% along a, 62% along b and 62% along c, a contrast of 2 points.", "The absorption of a small sphere of it in water has no strong, clear peak between 0.5 and 5 eV, but rises to 156 μm² per μm³ by 5 eV. The sphere's plasmon needs ε₁ near −3.5 and a small ε₂."]}, "run_times": {"this_property": ["r²SCAN single point with independent-particle optics (16 atoms, 192 k-points, 234 bands, k·p interpolation between the k-points): 73 s on 16 vCPUs (AMD EPYC)."]}}